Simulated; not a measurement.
{"formula": "C5H9Br4FeN2", "space_group": "P2_1", "property": "magnetocrystalline anisotropy and orbital moments", "method": {"name": "r²SCAN with spin–orbit coupling, in the projected form, by second variation, without the spins' canting", "program": "dft", "known_error": "On insulators with first-row d³ or high-spin d⁵ ions in our tests, it missed the measured anisotropy by up to 0.35 meV per magnetic atom. On eight of those in the DFT code, second variation missed by up to 0.13 meV, which was half of that crystal's measured value, and gave the wrong sign for one with a tiny anisotropy. r²SCAN has no unique form for spins that can tilt. On 60 random magnets with small cells, in the DFT code but with older PAW data and coarser k-meshes, the spin–orbit part in its multicollinear form, which we trust less, differed from the projected form's by a median of 21%, and had the other sign for 6."}, "notes": ["The anisotropy is for 0 K, and includes the dipolar energy. We haven't tested the orbital moments against measurements.", "An element's sites are numbered as they come in the structure.", "The remaining notes are on the crystal's structure and ground state.", "Without a U, the gap in r²SCAN+rVV10 of a compound with moments on an open d shell can be several times too narrow.", "r²SCAN+rVV10 can choose the wrong magnetic order, or give one to a crystal that really has none."], "caution": "Some of these results are doubtful; see the notes after them.", "structure": {"cell": {"a": 6.684, "b": 14.039, "c": 6.483, "beta": 90.06}, "sites": [["N", "2a", 0.0877, 0, 0.46], ["N", "2a", 0.1228, 0.4002, 0.4088], ["H", "2a", 0.0998, 0.0672, 0.1742], ["H", "2a", 0.0264, 0.8753, 0.8787], ["H", "2a", 0.1754, 0.1381, 0.3875], ["H", "2a", 0.2758, 0.2954, 0.248], ["H", "2a", 0.1743, 0.459, 0.7108], ["H", "2a", 0.2952, 0.0057, 0.713], ["H", "2a", 0.336, 0.0464, 0.2927], ["H", "2a", 0.43, 0.386, 0.3522], ["H", "2a", 0.3243, 0.2986, 0.5189], ["Fe", "2a", 0.2385, 0.7069, 0.2294], ["C", "2a", 0.0263, 0.9129, 0.7341], ["C", "2a", 0.0832, 0.4536, 0.5739], ["C", "2a", 0.1814, 0.0673, 0.3194], ["C", "2a", 0.159, 0.9757, 0.6518], ["C", "2a", 0.3, 0.3412, 0.381], ["Br", "2a", 0.1032, 0.2188, 0.8523], ["Br", "2a", 0.2772, 0.6945, 0.586], ["Br", "2a", 0.3988, 0.8462, 0.1173], ["Br", "2a", 0.3687, 0.5681, 0.0775]], "relaxed_in": "r²SCAN+rVV10", "starting_structure": "a measured one from the Crystallography Open Database"}, "values": {"anisotropy_constant_MJ_per_m3": 0.046, "anisotropy_energy_meV_per_magnetic_atom": 0.088, "easy_axis": "[−0.60 0 1]", "hard_axis": "b", "direction_is_clear_of_the_known_error": false, "orbital_moments_μB": {"spins along [−0.60 0 1]": {"Fe": 0.064, "Br1": 0.016, "Br2": 0.015, "Br3": 0.015, "Br4": 0.014}, "spins along [1 0 0.64]": {"Fe": 0.063, "Br1": 0.011, "Br2": 0.016, "Br3": 0.016, "Br4": 0.016}}}, "ground_state": {"method": "r²SCAN+rVV10", "program": "dft", "energy_above_hull_meV_per_atom": 167, "magnetic_order": "antiferromagnetic"}, "notes_on_the_results": {"notes": ["In the calculated order, spins are parallel out to 6.48 Å, and opposed in all of the Fe–Fe pairs at 6.68 Å and in none at 8.26 Å. The real crystal's pattern can be another.", "Spin–orbit coupling is added to the collinear state by second variation. In r²SCAN the spin moments within atomic spheres are Fe ±3.77, Br1 ±0.15, Br2 ±0.16, Br3 ±0.14, Br4 ±0.14 μB. Without spin–orbit coupling, and on a rough k-mesh, the gap is about 2.0 eV.", "The easiest direction comes out as [−0.60 0 1]. Spins along [1 0 0.64] cost 0.088 meV per magnetic atom more, and along b, the hardest, 0.183. The barrier between the first two is K = 0.046 MJ/m³. In our tests on insulators semilocal functionals have missed by as much as this K, so which direction is easiest is in some doubt.", "In meV per magnetic atom, the energy along [1 0 0.64] less that along [−0.60 0 1] is made of +0.077 from spin–orbit coupling in second variation and +0.011 from the dipolar fields between the atoms (without a sample's shape). Half the change in each element's spin–orbit energy is N +0.000, H +0.000, Fe +0.010, C +0.000, Br +0.066. That splits what two elements cause together equally between them, and would add up to the first part if second order were exact.", "Orbital moments are means over a site's atoms, projected on orthogonalised (Löwdin) atomic orbitals, in second variation, and positive where parallel to the atom's spin.", "The dipolar part is summed over the spin density of the run without spin–orbit coupling. It leaves out each atom's field on itself, taking an atom to be all the points that lie nearest to it. With touching spheres as the atoms, it would be +0.012 meV per magnetic atom, in place of +0.011.", "In its projected form, r²SCAN sees the spin density only along the direction that is being tested, so a tilt of the spins away from that direction has no exchange field. Symmetry lets the spins cant when they lie along some of these directions. The projected form leaves out the energy of that canting, which can exceed the whole anisotropy, and reverse its sign. Second variation in the multicollinear form, which includes canting but can also give an ion a false anisotropy, above all one of spin ½, would make the whole energy along [1 0 0.64] less that along [−0.60 0 1] +0.088 meV per magnetic atom, in place of +0.088.", "The finest k-mesh has 64 points, with a smearing of 0.05 eV. The directions are compared by their free energies at that smearing. The PAW data and the cutoff, of 561 eV, are the defaults of the DFT code.", "The remaining notes are on the crystal's structure and ground state.", "The crystal's relaxation moved far from the starting structure.", "Its volume ends 7% smaller than in the measured structure from which it began. The calculation leaves out thermal and zero-point expansion."]}, "run_times": {"this_property": ["r²SCAN single point (84 atoms, 8 k-points, spin-polarised): 31 s on 16 vCPUs (Intel Xeon).", "NumPy and SciPy, dipolar sum over the spin density: 86 s on 16 vCPUs (Intel Xeon).", "r²SCAN single point with force-theorem magnetic anisotropy, continued from the converged state, 3 runs (84 atoms, 8 k-points, spin-polarised): from 62 s to 5.1 min (64-point k-mesh for the non-self-consistent bands) on 16 vCPUs (Intel Xeon), summing to 9.9 min.", "Together these used 3.2 vCPU-hours."]}}